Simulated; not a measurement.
{"formula": "VPd12Sb3", "space_group": "P4/mmm", "property": "magnetic ground state among collinear orders", "method": {"name": "r²SCAN", "program": "dft", "known_error": "On metals of V to Ni other than oxides and halides in our tests, it told rightly whether a magnet has a net moment or is an antiferromagnet in 82 of 96, made strong magnets' net moments 14% too large on average, and gave moments to 13 of 22 that have no magnetic order. Its competing phases and elements may have used any of our builds. Put on one zero, their energies agreed within 0.13 meV per atom in nine of ten, but about one magnetic run in fifty ended in another state."}, "notes": ["The moments are spins alone, and a site's is that within a sphere whose radius is about 0.4 of its atom's shortest bond.", "A label such as Pd4 counts that element's sites, in the structure's order.", "The values with spin–orbit coupling rest on a further run, with no atom moved and the spins started along c. All the others leave it out.", "Plain r²SCAN's moments in the antiferromagnetic metals that we tested were about right where the measured ones are large, but 1 to 2 μB too high where those are about 2 μB or less. Plain r²SCAN also gives moments, small or large, to many metals that have no magnetic order."], "caution": "Some of these results are doubtful; see the notes after them.", "values": {"magnetic_order": "antiferromagnetic", "kind_of_order_is_decided_in_this_method": false, "net_moment_μB_per_formula_unit": 0.0, "site_moments_μB": {"V": [2.01, -2.01], "Pd4": [0.04, -0.04, 0.0]}, "with_spin_orbit": {"sizes_of_spin_moments_μB": {"V": 1.99}}, "without_it_on_the_same_k_points": {"sizes_of_spin_moments_μB": {"V": 2.0}}, "list_of_orders": [{"order": "spins opposed in all of the V–V pairs at 3.99 Å and all at 15.93 Å", "energy_meV_per_magnetic_atom": -22}, {"order": "spins opposed in all of the V–V pairs at 3.99 Å and none at 15.93 Å", "energy_meV_per_magnetic_atom": -18.1}, {"order": "the ground state's order (spins opposed in half of the V–V pairs at 3.99 Å and all at 15.93 Å)", "energy_meV_per_magnetic_atom": -6.1}, {"order": "spins opposed in none of the V–V pairs at 3.99 Å and all at 15.93 Å", "energy_meV_per_magnetic_atom": -4.3}, {"order": "parallel spins", "energy_meV_per_magnetic_atom": 0}]}, "structure": {"cell": {"a": 3.994, "c": 15.938}, "sites": [["V", "1a", 0, 0, 0], ["Pd", "1c", 0.5, 0.5, 0], ["Pd", "1d", 0.5, 0.5, 0.5], ["Pd", "2h", 0.5, 0.5, 0.2494], ["Pd", "4i", 0, 0.5, 0.1187], ["Pd", "4i", 0, 0.5, 0.374], ["Sb", "1b", 0, 0, 0.5], ["Sb", "2g", 0, 0, 0.2406]], "relaxed_in": "r²SCAN", "starting_structure": "a calculated one from the Alexandria database"}, "ground_state": {"method": "r²SCAN", "program": "dft", "energy_above_hull_meV_per_atom": 52}, "notes_on_the_results": {"notes": ["By their coarse meshes of k-points, the list's energies can be several meV off.", "The magnetic order is undecided, since the lowest states are too close to rank with confidence. One of them has a net moment of 2.4 μB per formula unit, and the values are for another. Spins are opposed in half of the V–V pairs at 3.99 Å and in all at 5.65 Å. The spins form alternating (101) layers, 3.9 Å apart.", "This is the lowest state found from seven collinear starts. The list's distances and energies, per V, are from rougher runs with fewer k-points, on the structure relaxed from parallel spins. With the two compared states relaxed and with the full k-points, this state lies 0.5 meV per V below parallel spins. The order that is lowest in the list ends 49 meV per V above this one. The list leaves out further states, from −1.3 up.", "The list's differences are far larger than the final runs', so its states probably have other fillings of the orbitals, and those differences aren't couplings of the spins."]}}